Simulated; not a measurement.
{"formula": "Cs2NaGaP2", "space_group": "Ibam", "property": "orbital make-up of the electronic states", "method": {"name": "r²SCAN+rVV10, with Löwdin's projections of the states", "program": "our DFT code", "known_error": "In our tests on 61 crystals, our DFT code and VASP agreed within 0.05 eV on a centre and 1 point on a share nine times in ten, but another choice of orbitals often changes a share by 10 to 60% of itself, and typically moves a centre by 0.1 eV, or by 0.3 for an early metal's d and 0.7 for a metal's p."}, "notes": ["Our DFT code projects the states on free atoms' orbitals, made orthogonal by Löwdin's method, and our own script averages over energy, so counts and shares are approximate.", "A shell's centre is the mean energy of the middle 80% of its filled states, over all its element's atoms, and its marks are the means around their 10% and 90% points. Its count includes its share of the bonds, so a formally empty shell has one too.", "Energies are from the valence-band top, and states are counted down to −17 eV. A shell may have gaps between its marks, so its centre is a mean and needn't be a level. Weight in a distant band can pull a mark far out, and the centre too.", "The shares of the highest filled and the lowest empty state are means over any states that are degenerate with them. Those within 0.3 eV can differ, since a flatter band nearby can outweigh that state.", "The empty d shell of Cs isn't projected on, so the other atoms' shares take in part of that weight.", "These states are calculated without spin–orbit coupling, which would split Cs 5p.", "The remaining notes are on the crystal's structure and ground state.", "The gap in r²SCAN+rVV10 is typically 20 to 30% too narrow, by our tests."], "caution": "Some of these results are doubtful; see the notes after them.", "structure": {"cell": {"a": 6.705, "b": 15.879, "c": 6.444}, "sites": [["Cs", "8j", 0.2311, 0.1744, 0], ["Na", "4a", 0, 0, 0.25], ["Ga", "4b", 0.5, 0, 0.25], ["P", "8j", 0.1978, 0.4186, 0]], "relaxed_in": "r²SCAN+rVV10", "starting_structure": "a calculated one from the Materials Project"}, "values": {"filled_shells": {"Cs 5p": {"electrons_per_atom": 5.9, "centre_eV": -9.51, "lower_mark_eV": -10.2, "upper_mark_eV": -8.8}, "Ga 4s": {"electrons_per_atom": 1.0, "centre_eV": -6.35, "lower_mark_eV": -11.0, "upper_mark_eV": -4.1}, "Ga 4p": {"electrons_per_atom": 1.9, "centre_eV": null, "lower_mark_eV": null, "upper_mark_eV": -1.1}, "P 3p": {"electrons_per_atom": 4.3, "centre_eV": -1.34, "lower_mark_eV": -4.1, "upper_mark_eV": -0.2}}, "shares_within_0.3_eV_of_the_valence_band_top_percent": {"P 3p": 91, "Ga 4p": 1, "the rest": 8}, "shares_within_0.3_eV_of_the_conduction_band_bottom_percent": {"Ga 4s": 18, "P 3p": 14, "Ga 4p": 2, "the rest": 65}, "shares_of_the_highest_filled_state_percent": {"P 3p": 94, "the rest": 6}, "shares_of_the_lowest_empty_state_percent": {"Ga 4s": 7, "P 3p": 5, "the rest": 88}}, "ground_state": {"method": "r²SCAN+rVV10", "program": "our DFT code", "energy_above_hull_meV_per_atom": 0, "magnetic_order": "none"}, "notes_on_the_results": {"notes": ["Part of Ga 4p lies far down, among the s bands, which pull its lower mark down to −10.1 eV, and can pull its centre too, which comes out at −4.49 eV, so neither is given as a value.", "The highest energy at which Cs 5p holds most of the states is −8.83 eV, with no empty range between that and the next filled states.", "The rest of the states lies in shells that aren't named, such as most elements' outer s, or in no orbital, as between the atoms. At the conduction-band bottom it is so large that the named shells are a poor description. Most metals' empty p shells aren't projected on, so their neighbours' counts and shares take in part of that weight."]}, "run_times": {"this_property": ["Our DFT code, r²SCAN+rVV10 single point with density of states (12 atoms, 5×5×5 k-mesh, 10×10×10 k-mesh for the density of states): 35 s on 16 vCPUs (Intel Xeon)."]}}